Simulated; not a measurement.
{"formula": "Ag2TeSe3", "space_group": "Cc", "property": "plasma frequency and Fermi velocity", "method": {"name": "r²SCAN+rVV10", "program": "The DFT code and BoltzTraP2 26.3.1", "known_error": "In our tests on 28 metals, its plasma frequencies missed the measured ones by 13% in the median and were mostly too high, most of all in the magnets Fe and FeSn, at 1.7 and 2.6 times the measured."}, "notes": ["BoltzTraP2 interpolated the bands from 4928 irreducible k-points. The sums over the Fermi surface are at 300 K, without spin–orbit coupling. The plasma frequency is Drude's, unscreened. All electrons are taken to have one mean free path λ, which isn't calculated. Correlations that make electrons heavier are left out.", "The remaining notes are on the crystal's structure and ground state.", "r²SCAN+rVV10 puts Cu's and Ag's filled d levels too high, so such a compound's gap is typically 0.6 to 1.1 eV too narrow, and can close."], "caution": "Some of these results are doubtful; see the notes after them.", "values": {"plasma_frequency_eV": 0.7, "rms_fermi_velocity_1e5_m_per_s": 3.03, "resistivity_times_mean_free_path_1e-16_ohm_m2": 327, "lowest_plasma_frequency_eV": 0.37, "highest_plasma_frequency_eV": 0.83, "resistivity_times_mean_free_path_along_best_axis_1e-16_ohm_m2": 239, "resistivity_times_mean_free_path_along_worst_axis_1e-16_ohm_m2": 972}, "structure": {"cell": {"a": 6.919, "b": 12.022, "c": 7.983, "beta": 124.62}, "sites": [["Ag", "4a", 0, 0.003, 0], ["Ag", "4a", -0.0092, 0.3349, 0.5084], ["Te", "4a", 0.0079, 0.33, 0.014], ["Se", "4a", 0.4813, 0.3443, 0.2291], ["Se", "4a", 0.4883, -0.0056, 0.2264], ["Se", "4a", 0.4897, 0.3229, 0.7483]], "relaxed_in": "r²SCAN+rVV10", "starting_structure": "a calculated one from the Alexandria database"}, "ground_state": {"method": "r²SCAN+rVV10", "program": "dft", "energy_above_hull_meV_per_atom": 4, "magnetic_order": "none"}, "notes_on_the_results": {"notes": ["The plasma frequency is 0.83 eV at 2° from c, 0.80 along b and 0.37 at 2° from the normal to the bc plane, with a root mean square of 0.70. On their own k-mesh, these sums have 0.046 states per eV and atom at the Fermi level.", "The resistivity times λ is 239 × 10⁻¹⁶ Ω m² at 3° from c, 253 along b and 972 at 3° from the normal to the bc plane, with a harmonic mean of 327.", "In this method it has few carriers, whose number rests on a slight overlap of the bands, so these figures are only rough.", "The remaining notes are on the crystal's structure and ground state.", "The crystal's relaxation moved far from the starting structure."]}, "run_times": {"this_property": ["r²SCAN+rVV10 single point with band energies, 14 runs (12 atoms, 192 k-points): from 26 s (bands at 94 k-points) to 2.5 min (bands at 986 k-points) on 16 vCPUs (AMD EPYC), summing to 20 min.", "BoltzTraP2, band interpolation and Boltzmann transport, 4 runs (12 atoms, 4 bands): from 3 s (94 irreducible k-points) to 14 s (1,720 irreducible k-points) on 4 vCPUs (AMD EPYC), summing to 23 s.", "BoltzTraP2, band interpolation and Boltzmann transport (12 atoms, 4 bands, 4,928 irreducible k-points): 79 s on 32 vCPUs (AMD EPYC).", "Together these used 6.0 vCPU-hours."]}}